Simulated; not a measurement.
{"formula": "Sc4NiRu2Zn", "space_group": "R-3m", "property": "plasma frequency and Fermi velocity", "method": {"name": "r²SCAN", "program": "The DFT code and BoltzTraP2 26.3.1", "known_error": "In our tests on 28 metals, its plasma frequencies missed the measured ones by 13% in the median and were mostly too high, most of all in the magnets Fe and FeSn, at 1.7 and 2.6 times the measured."}, "notes": ["BoltzTraP2 interpolated the bands from 396 irreducible k-points. The sums over the Fermi surface are at 300 K, without spin–orbit coupling. The plasma frequency is Drude's, unscreened. All electrons are taken to have one mean free path λ, which isn't calculated. Correlations that make electrons heavier are left out."], "values": {"plasma_frequency_eV": 4.4, "rms_fermi_velocity_1e5_m_per_s": 4.69, "resistivity_times_mean_free_path_1e-16_ohm_m2": 12.6, "lowest_plasma_frequency_eV": 4.37, "highest_plasma_frequency_eV": 4.42, "resistivity_times_mean_free_path_along_best_axis_1e-16_ohm_m2": 12.5, "resistivity_times_mean_free_path_along_worst_axis_1e-16_ohm_m2": 12.7}, "structure": {"cell": {"a": 4.535, "c": 22.279}, "sites": [["Sc", "6c", 0, 0, 0.1219], ["Sc", "6c", 0, 0, 0.3727], ["Ni", "3a", 0, 0, 0], ["Ru", "6c", 0, 0, 0.2496], ["Zn", "3b", 0, 0, 0.5]], "relaxed_in": "r²SCAN", "starting_structure": "a calculated one from the Alexandria database"}, "ground_state": {"method": "r²SCAN", "program": "dft", "energy_above_hull_meV_per_atom": 26, "magnetic_order": "none"}, "notes_on_the_results": {"notes": ["The plasma frequency is 4.42 eV in the ab plane and 4.37 along c, with a root mean square of 4.40. On their own k-mesh, these sums have 0.56 states per eV and atom at the Fermi level.", "The resistivity times λ is 12.5 × 10⁻¹⁶ Ω m² in the ab plane and 12.7 along c, with a harmonic mean of 12.6."]}, "run_times": {"this_property": ["r²SCAN single point with band energies (8 atoms, 392 k-points, bands at 58 k-points): 15 s on 4 vCPUs (AMD EPYC).", "r²SCAN single point with band energies, 4 runs (8 atoms, 392 k-points): from 9 s (bands at 169 k-points) to 12 s (bands at 320 k-points) on 16 vCPUs (AMD EPYC), summing to 41 s.", "BoltzTraP2, band interpolation and Boltzmann transport, 3 runs (8 atoms, 5 bands): from 5 s (58 irreducible k-points) to 7 s (396 irreducible k-points) on 4 vCPUs (AMD EPYC), summing to 17 s.", "Together these used 13 vCPU-minutes."]}}